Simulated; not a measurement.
{"formula": "MnPt2Ga2", "space_group": "Pmmn", "property": "electric field gradients and quadrupole couplings", "method": {"name": "r²SCAN", "program": "dft", "known_error": "These runs use the DFT code's usual PAW data, as the ground state did."}, "notes": ["The gradients are for atoms at rest. Vzz is the tensor's principal value of largest size. A coupling is the size of eQVzz/h, for the isotope's tabulated quadrupole moment Q (Stone, IAEA, INDC(NDS)-0833, 2021). A site's number counts its element's sites in the structure's order.", "Spin–orbit coupling is left out, which can move the gradients at and beside Pt. In our tests it moved some heavy elements' by next to nothing, and Bi's in Bi₂Se₃ by over half.", "The gradients are those of the magnetic state, whose order, uneven filling of the orbitals or slight distortion can give a site a gradient or an asymmetry that the structure's symmetry forbids. Where it makes a site's atoms differ, the largest is given. An NQR line leaves out the hyperfine field of that order, which would split it.", "The remaining notes are on the crystal's structure and ground state.", "r²SCAN can give a metal moments that are too large, or that the real one lacks, and can choose the wrong order."], "caution": "Some of these results are doubtful; see the notes after them.", "values": {"sites": {"Mn": {"Vzz_1e21_V_per_m2": 4.0, "asymmetry": 0.29, "isotope": "55Mn", "quadrupole_coupling_size_MHz": 31.9, "highest_NQR_line_MHz": 9.43}, "Pt1": {"Vzz_1e21_V_per_m2": 4.32, "asymmetry": 0.7, "Vzz_axis": "along a"}, "Pt2": {"Vzz_1e21_V_per_m2": -2.36, "asymmetry": 0.69, "Vzz_axis": "along b"}, "Ga1": {"Vzz_1e21_V_per_m2": -2.01, "asymmetry": 0.51, "isotope": "69Ga", "quadrupole_coupling_size_MHz": 8.31, "highest_NQR_line_MHz": 4.33}, "Ga2": {"Vzz_1e21_V_per_m2": 5.81, "asymmetry": 1.0, "isotope": "69Ga", "quadrupole_coupling_size_MHz": 24.0, "highest_NQR_line_MHz": 13.9}}}, "structure": {"origin_choice": 2, "cell": {"a": 4.05, "b": 4.238, "c": 9.553}, "sites": [["Mn", "2a", 0.25, 0.25, 0.1838], ["Pt", "2b", 0.25, 0.75, 0.3429], ["Pt", "2b", 0.25, 0.75, 1], ["Ga", "2a", 0.25, 0.25, 0.4912], ["Ga", "2a", 0.25, 0.25, 0.8226]], "relaxed_in": "r²SCAN", "starting_structure": "a calculated one from the Alexandria database"}, "ground_state": {"method": "r²SCAN", "program": "dft", "energy_above_hull_meV_per_atom": 51, "magnetic_order": "ferromagnetic"}, "notes_on_the_results": {"notes": ["At Pt1, a coarser mesh of k-points changes the gradient by 11%.", "At Pt2, a coarser mesh of k-points changes the gradient by 9%.", "By Löwdin's projections in the DFT code, Pt1's d orbitals hold 9.03 electrons, and dxy + dx²−y² − (dxz + dyz)/2 − dz² is +0.02, with z along the axis of Vzz; Pt2's d orbitals hold 9.05 electrons, and dxy + dx²−y² − (dxz + dyz)/2 − dz² is +0.02, with z along the axis of Vzz. These counts move charge from anions to cations, so they compare only between sites with like neighbours, and to about 0.03 electron. A positive imbalance makes Vzz more positive, but uneven p orbitals, which aren't counted, often outweigh it.", "The gradient at Pt1 and Pt2 is what is left of large parts that cancel.", "At Mn, Ga1 and Ga2, a coarser mesh of k-points may change the gradient by up to a quarter, or by 0.04 × 10²¹ V/m² where it is small.", "We haven't compared a gradient at Pt1 and Pt2 with measurement, so the known error doesn't cover it.", "Where the asymmetry is near 1, Vzz's sign and axis say little."]}, "run_times": {"this_property": ["r²SCAN single point with electric field gradients (10 atoms, 2,352 k-points, spin-polarised): 1.8 min on 16 vCPUs (Intel Xeon).", "r²SCAN single point with electric field gradients on a coarser k-mesh as a check (10 atoms, 1,200 k-points, spin-polarised): 50 s on 16 vCPUs (Intel Xeon).", "r²SCAN single point (10 atoms, 560 k-points, spin-polarised): 50 s on 16 vCPUs (AMD EPYC).", "Together these used 55 vCPU-minutes."]}}